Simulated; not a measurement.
{"film": "amorphous In–Zn oxide (In:Zn = 1:5)", "defect": "one H in an oxygen vacancy", "method": "Plane-wave PAW DFT in VASP 6.6.1, with the potentials In_d, Ga_d_GW, Zn, O and H, at 450 eV, in a periodic amorphous cell of about 72 metal atoms, made self-consistent at the one k-point (¼, ¼, ¼). Each run begins with a rough one in PBEsol, which in a charged cell gives a BRMIX warning, as it starts from neutral atoms. Every run is a single point at a structure that r²SCAN relaxed in our DFT code, in a cell that a learned potential had quenched. A defect's structure is a minimum from a search about one site. It needn't be the lowest there, nor its charge the stable one. The cell has one defect for about 100 O, and a uniform background cancels any charge. Its O are matched to the perfect film's by the least movement, which also names any vacant site, and a distance from the defect is from the nearest of that site and its H. r²SCAN and LAK are meta-GGAs, and HSE06 is a screened hybrid. A quadrupole coupling, as NMR sees it, is C_Q = eQV_zz/h, where V_zz is the largest principal value in size of the electric field gradient at the nucleus, with the atoms at rest and no spin. η is that tensor's asymmetry, from 0 to 1, and near 1 the sign of C_Q means little. Q is 2.85783 for ²H, −25.58 for ¹⁷O, 772 for ¹¹⁵In, 107 for ⁷¹Ga and 122 for ⁶⁷Zn, in mb (Pyykkö, Mol. Phys. 116, 1328, 2018), the last good to 8%. The cores are frozen, so their polarisation is left out. The atoms described are any H, any hydroxyl's O, the nearest metal to any H on metal and, where electrons are trapped, the nearby metal or pair of metals whose spheres gain most s electrons in r²SCAN. Beside an H, those must also match the metals that hold the electrons in our DFT code. If that leaves no O or no metal, the most changed one is added, which is that within 4 Å whose 1s level the defect moves most, up or down. In, Ga and Zn count as bonded to O within 2.65, 2.35 and 2.5 Å, and to H within 2.45, 2.2 and 2.25, and H to O within 1.3.", "film's_making": "The film is modelled by 6 cubic, periodic and stoichiometric cells of 150 atoms, with no surface and no hydrogen of their own. A learned potential cooled each from a melt, at 30 K/ps from 1,900 to 700 K, at no pressure. Most compositions were cooled more slowly, but those like this one then tend to crystallise. 2 more of this film's cells were dropped for beginning to crystallise. r²SCAN relaxed the cells to zero pressure, though a cube keeps a shear stress of about 1 GPa, and aged them: it put a vacancy (neutral, and +2) or a proton at each O, or a hydride beside each metal atom, relaxed, undid that and relaxed again, and kept any form that was over 0.04 eV lower with no O–O or metal–metal bond. A wider search can still find lower ones. A sputtered or ALD film isn't made so, and its structure may differ.", "known_errors": "Against PySCF's r²SCAN with all electrons in 11 small molecules, the gradients at In, Ga and Zn were on average 10 to 12% too small with the usual potentials, and 2 to 4% with semicore ones, which free the next s and p shells. With either they were about 4% too small at O, and 3% too large at H. In four cells of amorphous InGaZnO₄, semicore potentials raised In's by 10%, Ga's by 9% and Zn's by 4%. No value here is corrected for that. In five defects' cells with the usual potentials, a cutoff of 600 eV or four k-points moved an element's in r²SCAN by under 1% on average. No larger cell was tried, and no second code has repeated a film.", "lab_check": "Against seven measured couplings of Zn, Ga and O in crystalline oxides and hydroxides, r²SCAN's median miss was 20%, which misses our bar of 15%, LAK's 20% and HSE06's 18%. r²SCAN's were 20 to 26% too small at three Ga, 43% at the one Zn, and up to 17% too large at three O. With semicore potentials, which we tried afterwards, its median miss was 18%. We found none at In or H, or in a film.", "series": "Quadrupole couplings: single H atoms in oxygen vacancies in amorphous In–Zn oxide (In:Zn = 1:5)", "cell": {"name": "cell 4, site 115", "atoms_with_no_defect": "In12 Zn60 O78", "side_Å": 12.29, "film's_density_g/cm³": 5.92}, "charge": "−1", "hydrogen_is": "H on metal", "metals_about_the_vacant_site_in_the_perfect_film": "Zn4", "atoms_within_4_Å_of_the_defect_or_described_below,_by_their_numbers_in_this_cell,_xyz_in_Å": "the vacant site: 0.23 2.03 -0.88; H 149: 0.00 0.00 0.00; Zn 68: -1.42 0.67 0.09; Zn 44: 0.80 1.44 -2.23; Zn 53: -0.13 3.60 -1.18; Zn 35: 0.01 -1.48 -0.84; Zn 71: 1.80 2.33 0.15; O 138: 1.91 0.72 1.34; O 101: 1.21 -0.49 -2.09; O 111: 0.05 -2.29 0.95; Zn 38: 1.38 -1.12 1.82; O 119: -1.42 1.97 1.54; Zn 48: -1.44 -1.49 2.04; O 114: -2.51 0.35 -1.53; O 98: -2.76 -0.41 1.19; O 104: -1.90 4.24 -0.61; In 0: 0.34 1.59 2.63; O 91: -0.02 -0.51 3.09; O 131: 2.51 2.23 -3.10; O 134: -0.21 4.26 -3.11; O 72: -0.56 0.89 -3.82; O 136: 0.65 5.29 -0.20; Zn 55: 1.59 3.89 -3.39; O 118: -0.91 -2.31 -2.36; O 97: 1.59 3.27 2.03; O 135: 3.48 3.05 -0.31; Zn 43: 0.08 -1.03 -3.62; In 5: -2.59 1.38 -3.37; Zn 56: -2.58 3.64 1.12; Zn 33: 3.04 -1.02 -2.12; Zn 49: 0.66 4.88 1.73", "about_this_form": ["In r²SCAN this form's highest filled level lies over the conduction edge or within 0.3 eV of it, so in a larger cell the band may take its electrons.", "Its H is bonded as at charge +1, and metals nearby trap the two further electrons. Except in Ga-rich films with no In, such forms nearly always lie over their site's form at +1 in HSE06, even with the Fermi level at the conduction edge."], "nuclei": [{"nucleus": "²H of atom 149", "is": "an H on metal", "neighbours_(and_how_many_O_each_metal_has)": "Zn at 1.57 Å (3 O), Zn at 1.70 Å (3 O); nearest O at 2.44 and 2.47 Å", "C_Q_MHz": {"r²SCAN": 0.065, "LAK": 0.066, "HSE06": 0.067}, "η": {"r²SCAN": 0.48, "LAK": 0.48, "HSE06": 0.49}}, {"nucleus": "¹⁷O of atom 135", "is": "the most changed O within 4 Å", "neighbours_(and_how_many_O_each_metal_has)": "Zn at 1.89 Å (3 O), Zn at 1.89 Å (4 O), Zn at 1.90 Å (4 O)", "from_the_defect_Å": 3.46, "in_the_perfect_film": "Zn at 1.93 Å (4 O), Zn at 1.96 Å (4 O), Zn at 1.99 Å (4 O), Zn at 2.28 Å (4 O)", "moved_from_there_Å": 0.85, "in_the_perfect_film_in_r²SCAN": {"C_Q_MHz": 0.92, "η": 0.75}, "C_Q_MHz": {"r²SCAN": 4.26, "LAK": 3.93, "HSE06": 4.46}, "η": {"r²SCAN": 0.34, "LAK": 0.36, "HSE06": 0.33}}, {"nucleus": "⁶⁷Zn of atom 68", "is": "the nearest metal to an H on metal", "neighbours": "O at 1.95, 1.98 and 2.05 Å; H at 1.57 Å; nearest metal Zn at 2.63 Å", "from_the_defect_Å": 1.57, "in_the_perfect_film": "O at 1.96, 1.97, 2.02 and 2.06 Å; nearest metal Zn at 2.68 Å", "moved_from_there_Å": 0.41, "in_the_perfect_film_in_r²SCAN": {"C_Q_MHz": 46.8, "η": 0.04}, "C_Q_MHz": {"r²SCAN": 23.8, "LAK": 24.4, "HSE06": 24.3}, "η": {"r²SCAN": 0.36, "LAK": 0.36, "HSE06": 0.37}}, {"nucleus": "⁶⁷Zn of atom 44", "is": "a metal with a share of the trapped electrons", "neighbours": "O at 1.98, 2.08 and 2.16 Å; nearest metal Zn at 2.58 Å", "from_the_defect_Å": 1.58, "in_the_perfect_film": "O at 1.95, 1.96, 1.98 and 2.03 Å; nearest metal Zn at 2.76 Å", "moved_from_there_Å": 0.42, "s_electrons_gained_in_r²SCAN": 0.06, "in_the_perfect_film_in_r²SCAN": {"C_Q_MHz": 14.1, "η": 0.33}, "C_Q_MHz": {"r²SCAN": -17.7, "LAK": -18.5, "HSE06": -18.7}, "η": {"r²SCAN": 0.45, "LAK": 0.45, "HSE06": 0.45}}, {"nucleus": "⁶⁷Zn of atom 53", "is": "a metal with a share of the trapped electrons", "neighbours": "O at 1.97, 2.04 and 2.10 Å; nearest metal Zn at 2.58 Å", "from_the_defect_Å": 1.64, "in_the_perfect_film": "O at 1.93, 1.94, 1.97 and 2.06 Å; nearest metal Zn at 2.71 Å", "moved_from_there_Å": 0.36, "s_electrons_gained_in_r²SCAN": 0.06, "in_the_perfect_film_in_r²SCAN": {"C_Q_MHz": 16.8, "η": 0.68}, "C_Q_MHz": {"r²SCAN": -17.7, "LAK": -18.6, "HSE06": -18.9}, "η": {"r²SCAN": 0.43, "LAK": 0.42, "HSE06": 0.43}}], "other_atoms_within_4_Å": {"columns": "the atom (and its neighbours), its distance from the defect in Å, C_Q in MHz in the perfect film in r²SCAN, the same here in r²SCAN, LAK and HSE06, and η here in r²SCAN", "rows": ["Zn 35 (3 O and 1 H, was 3 O) 1.70 52.4 33.5 34.2 34.0 0.36", "Zn 71 (3 O, was 4 O) 1.90 23.6 20.6 21.5 21.7 0.92", "O 138 (InZn3) 2.44 2.78 2.77 2.65 2.85 0.38", "O 101 (Zn4) 2.47 2.69 1.78 1.75 1.82 0.66", "O 111 (Zn4) 2.48 -2.71 -1.54 -1.53 -1.52 0.80", "Zn 38 (4 O) 2.54 20.6 23.8 24.2 24.4 0.54", "O 119 (InZn3) 2.87 3.15 2.99 2.86 3.09 0.53", "Zn 48 (4 O) 2.90 16.7 -16.7 -17.0 -17.4 0.65", "O 114 (In2Zn2) 2.96 2.32 2.91 2.77 3.08 0.11", "O 98 (Zn4) 3.03 3.12 -3.29 -3.13 -3.38 0.52", "O 104 (Zn4) 3.09 -2.07 1.79 1.68 1.85 0.67", "In 0 (5 O) 3.09 -153 -119 -118 -127 0.93", "O 91 (InZn3) 3.13 -2.29 -2.29 -2.17 -2.42 0.66", "O 131 (Zn4) 3.19 -1.51 1.69 1.53 1.81 0.48", "O 134 (Zn3) 3.19 4.28 4.78 4.43 4.99 0.48", "O 72 (In2Zn2) 3.25 2.73 2.82 2.65 2.96 0.27", "O 136 (Zn4) 3.36 -1.64 -1.63 -1.59 -1.68 0.33", "Zn 55 (3 O, was 4 O) 3.40 25.0 54.8 55.9 55.5 0.26", "O 118 (InZn3) 3.43 1.75 1.68 1.63 1.73 0.74", "O 97 (In2Zn2) 3.45 1.20 2.10 1.99 2.27 0.76", "Zn 43 (4 O) 3.77 25.8 -24.5 -24.9 -25.6 0.99", "In 5 (5 O) 3.81 263 248 245 263 0.42", "Zn 56 (5 O) 3.81 6.2 -7.7 -7.9 -8.1 0.91", "Zn 33 (4 O) 3.85 23.1 25.5 26.0 26.0 0.64", "Zn 49 (4 O) 3.89 16.1 17.6 17.8 17.8 0.70"]}, "run_times": ["r²SCAN ground state, with core levels and field gradients, in VASP, 2 runs (150 atoms): 426 to 481 s each on 16 vCPUs (AMD EPYC).", "LAK ground state, with core levels and field gradients, in VASP (150 atoms): 508 s on 16 vCPUs (Intel Xeon).", "HSE06 ground state, with core levels and field gradients, in VASP (150 atoms): 2,254 s on 16 vCPUs (Intel Xeon)."]}